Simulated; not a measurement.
{"what": "The passage of one Ti atom through monolayer 1H-WSe₂ with one Se vacancy in the upper face.", "series": ["Metals through monolayer 1H-WSe₂ with one Se vacancy in the upper face (the metal changes)", "Ti through openings in monolayer 1H-WSe₂ (the opening changes)", "Ti through sheets with one chalcogen vacancy in the upper face (the sheet changes)"], "method": "Plane-wave PAW DFT in our DFT code, with a smooth cutoff about 450 eV, Gaussian smearing of 0.01 eV, a dipole correction and a search for lower electronic states at each minimum and top. Structures, and every value that names no other method, are from r²SCAN+rVV10 on Γ alone, at its own lattice constant. The values of HSE06+rVV10, rev-vdW-DF2, RPBE are single points at those structures, and not their own minima or saddles. HSE06's rVV10 has our DFT code's own fitted damping. RPBE has no dispersion. Each value under energies includes the change that r²SCAN+rVV10 gave on a Γ-centred 3×3 k-mesh. The periodic cell is neutral, with one guest, and the sheet free-standing, with no substrate, metal film or field. Energies are static, with no zero-point or thermal terms, and with collinear spin and no spin–orbit coupling.", "search": "The learned potential PET-MAD-S 1.6 proposed the structures: it dropped the atom on up to ten spots of each face (or of one, where they're alike) and put it at 16 random places in the sheet, all within 2.5 Å of the defect's middle, and relaxed 14 ways through, of which 3 had their minima relaxed in DFT. The minima and tops given here were then relaxed in r²SCAN+rVV10, with every atom free and the cell fixed, the tops by a climbing elastic band. The atom was also dropped into the widest channel in r²SCAN+rVV10 itself. The path is the lowest over all those hops, which may be joined through copies by symmetry. Hops that looked far lower than the highest weren't climbed. No path was tried on which the atom stays behind in place of one of the sheet's, so a lower route may exist.", "lab_check": "The barriers are unchecked, as we found no measured one for a metal's passage through a known opening. Against related measurements, mostly on supported sheets or bulk crystals, r²SCAN+rVV10 missed two of our marks. Taking a top under the free atom's energy plus 0.3 eV as passable, it gave 4 of 5 reported outcomes (3 of them inferred with DFT's help), but not the only one that was blocked, Au at bilayer silica. For K on graphene it gave a binding 46% (0.46 eV) stronger, and a height just over 7% lower, than those on graphite, against marks of 25% and 7%. It met our marks on 6 bond lengths in graphene's holes (1.2% off on average; 4 are EXAFS fits of N-doped carbon powders) and on adatoms' sites and magnetism (5 of 6 right, but not Co's site).", "known_errors": "The search can miss a lower path or minimum. A second one, with other random starts and twice the effort, moved 5 of 58 random cases' barriers by over 0.1 eV: one down by 0.4 eV (53%), and four up by 8 to 14%. Another learned potential led DFT to a barrier over 0.1 eV lower in 2 of 27 (by 4 to 5%), and to such a deeper minimum in 1 of 28 (by 7% of its binding). Cells about twice as large moved 10 barriers by 0.05 eV on average (1.5% of their mean, but 45% of the smallest), and their binding energies by up to 7%, though the cases that depend most on the k-mesh weren't among them. In 4 cases VASP, on the same structures, differed by up to 0.02 eV in the barrier (at most 8%) and up to 0.13 eV in the binding energy (29% of that one).", "definitions": "A minimum counts if the guest has pulled none of the sheet's atoms from its place and lies within 3.3 Å of the defect's axis, or else only where no other was found. A landing is the lowest such one that an atom dropped from that side relaxed into, which can lie within the sheet, or at which the proposed paths stopped at over 2.2 Å from the middle on that side, if the way from there has the same top. A barrier is the path's top over that landing, so it leaves out the energy to get away again afterwards. The binding energy is the free atom's and the empty sheet's, less that of the deepest minimum that counts, which needn't lie on the path. A height is over the sheet's middle plane, as that lies about the atom. The solid metal is hcp Ti.", "empty_sheet": {"cell": "W27Se53", "unstrained_lattice_constant_A": 3.299, "faces_are_alike": false, "widest_straight_channel_radius_to_the_nuclei_A": 1.81, "cell_moment_muB": {"r²SCAN+rVV10": 0.0, "HSE06+rVV10": 0.0, "rev-vdW-DF2": 0.0, "RPBE": 0.0}, "highest_filled_and_lowest_empty_level_from_the_upper_vacuum_eV": {"r²SCAN+rVV10": [-5.37, -4.03], "HSE06+rVV10": [-5.6, -3.85]}, "about": "This is the lowest form that was found from starts near the plain cut. One whose atoms have hopped to other sites could be lower.", "largest_move_as_the_opening_relaxed_A": 0.21}, "free_atom_moment_muB": {"r²SCAN+rVV10": 4.0, "HSE06+rVV10": 2.0, "rev-vdW-DF2": 3.47, "RPBE": 3.67}, "outcome": "On the way from below the atom meets a trap, out of which it has to climb about 1.2 eV in r²SCAN+rVV10, more than the barrier from that side.", "energies": {"barrier_from_above_eV": {"r²SCAN+rVV10": 3.71, "HSE06+rVV10": 3.78, "rev-vdW-DF2": 3.6, "RPBE": 3.73}, "barrier_from_below_eV": {"r²SCAN+rVV10": 0.78, "HSE06+rVV10": 0.89, "rev-vdW-DF2": 0.46, "RPBE": 0.75}, "binding_energy_eV": {"r²SCAN+rVV10": 4.94, "HSE06+rVV10": 4.85, "rev-vdW-DF2": 5.3, "RPBE": 4.52}, "top_over_the_free_atom_eV": {"r²SCAN+rVV10": -1.23, "HSE06+rVV10": -1.07, "rev-vdW-DF2": -1.7, "RPBE": -0.79}, "deepest_minimum_over_the_solid_metal_eV": {"r²SCAN+rVV10": -0.06}, "top_over_the_solid_metal_eV": {"r²SCAN+rVV10": 3.65}, "deepest_minimum_over_an_adatom_on_the_perfect_sheet_eV": {"r²SCAN+rVV10": -3.39, "HSE06+rVV10": -3.49, "rev-vdW-DF2": -3.55, "RPBE": -3.34}, "top_over_an_adatom_on_the_perfect_sheet_eV": {"r²SCAN+rVV10": 0.32, "HSE06+rVV10": 0.29, "rev-vdW-DF2": 0.05, "RPBE": 0.4}}, "agreement": {"barrier_from_above": "The 4 functionals span 0.18 eV (5% of r²SCAN+rVV10's value), and agree on the sign.", "binding_energy": "The 4 functionals span 0.78 eV (16% of r²SCAN+rVV10's value), and agree on the sign.", "top_over_the_free_atom": "The 4 functionals span 0.91 eV (74% of r²SCAN+rVV10's value), and agree on the sign."}, "rates": {"about": "log₁₀ of the passages a second of an atom at the upper landing, by Arrhenius's law with an assumed, and not calculated, attempt frequency of 10¹³ per second. It leaves out getting away on the far side, and the atom's leaving by easier ways.", "at_100_C": {"r²SCAN+rVV10": -37.1, "HSE06+rVV10": -38.1, "rev-vdW-DF2": -35.6, "RPBE": -37.4, "spread_in_decades": 2.4}, "at_400_C": {"r²SCAN+rVV10": -14.8, "HSE06+rVV10": -15.3, "rev-vdW-DF2": -14.0, "RPBE": -14.9, "spread_in_decades": 1.3}}, "landing_from_above": {"height_A": 1.88, "nearest_neighbours_A": {"W": [2.61, 2.61, 2.61]}, "guest_hirshfeld_moment_muB": 0.0, "guest_bader_charge_e": 1.12, "largest_move_of_a_sheet_atom_A": 0.08, "cell_moment_muB": {"r²SCAN+rVV10": 0.0, "HSE06+rVV10": 0.0, "rev-vdW-DF2": 0.0, "RPBE": 0.0}, "highest_filled_and_lowest_empty_level_from_the_upper_vacuum_eV": {"r²SCAN+rVV10": [-4.98, -3.53], "HSE06+rVV10": [-5.24, -3.32]}}, "landing_from_below": {"height_A": -3.15, "nearest_neighbours_A": {"Se": [2.45, 2.45, 2.5], "W": [3.18]}, "guest_hirshfeld_moment_muB": 1.92, "guest_bader_charge_e": 1.19, "largest_move_of_a_sheet_atom_A": 0.17, "cell_moment_muB": {"r²SCAN+rVV10": 2.0, "HSE06+rVV10": 2.0, "rev-vdW-DF2": 2.0, "RPBE": 2.0}, "highest_filled_and_lowest_empty_level_from_the_upper_vacuum_eV": {"r²SCAN+rVV10": [-4.58, -4.11], "HSE06+rVV10": [-4.74, -4.02]}}, "top_of_the_path": {"height_A": 0.41, "nearest_neighbours_A": {"Se": [2.4, 2.41, 2.65, 2.96], "W": [2.48, 2.59, 2.76, 3.38]}, "guest_hirshfeld_moment_muB": 0.16, "guest_bader_charge_e": 1.3, "sheet_bonds_opened": ["Se–W from 2.54 to 4.54 Å", "Se–W from 2.52 to 3.61 Å"], "sheet_bonds_made": ["Se–W from 4.02 to 2.69 Å", "Se–W from 4.07 to 2.69 Å"], "largest_move_of_a_sheet_atom_A": 1.45, "cell_moment_muB": {"r²SCAN+rVV10": 0.0, "HSE06+rVV10": 0.0, "rev-vdW-DF2": 0.0, "RPBE": 0.0}, "highest_filled_and_lowest_empty_level_from_the_upper_vacuum_eV": {"r²SCAN+rVV10": [-5.04, -4.75], "HSE06+rVV10": [-5.27, -4.69]}, "energy_of_bending_the_sheet_alone_eV": 5.75}, "path": {"about": "From above to below, in r²SCAN+rVV10, without the finer mesh. Energies count from the landing from above, and the images' include the smearing's entropy.", "steps": [{"minimum_eV": 0.0, "height_A": 1.88, "nearest_neighbours_A": {"W": [2.61, 2.61, 2.61]}}, {"hop": "climbed", "top_eV": 3.61, "images_height_A": [1.88, 1.89, 1.86, 1.47, 1.21, 0.97, 0.41, 0.15, 0.1], "images_eV": [0.0, 0.41, 1.45, 2.6, 2.69, 3.05, 3.63, 3.26, 3.12], "images_cell_moment_muB": [0, 0, 0, 0, 0, 0, 0, 0, 0]}, {"minimum_eV": 3.12, "height_A": 0.1, "nearest_neighbours_A": {"Se": [2.43, 2.43, 2.76, 2.79, 2.98], "W": [2.5, 2.51, 2.75, 3.35]}}, {"hop": "climbed", "top_eV": 3.5, "images_height_A": [0.1, -0.07, -0.36, -0.92, -1.02], "images_eV": [3.12, 3.28, 3.52, 3.12, 2.84], "images_cell_moment_muB": [0.0, 0.0, 0.0, 0.0, 0.0]}, {"minimum_eV": 2.84, "height_A": -1.02, "nearest_neighbours_A": {"Se": [2.31, 2.46, 2.53, 2.58], "W": [2.43, 2.71, 3.09, 3.13]}}, {"hop": "climbed", "top_eV": 3.31, "images_height_A": [-1.02, -1.26, -1.72, -1.84, -2.51, -3.15], "images_eV": [2.84, 3.02, 3.31, 2.6, 3.26, 2.92], "images_cell_moment_muB": [0.0, 0.0, 0.0, 0.0, 2.0, 2.0], "its_dips_relaxed": [{"minimum_eV": 2.37, "height_A": -1.59, "nearest_neighbours_A": {"Se": [2.34, 2.34, 2.51], "W": [2.37, 3.17, 3.17]}}]}, {"minimum_eV": 2.92, "height_A": -3.15, "nearest_neighbours_A": {"Se": [2.45, 2.45, 2.5], "W": [3.18]}}], "crosses_this_far_from_the_axis_A": 2.0, "higher_paths_tops_eV": [4.21]}, "structures": {"about": "Cartesian positions in Å, from r²SCAN+rVV10, of the guest and of 24 of the sheet's atoms about its way.", "cell": [[14.846, 8.572, 0.0], [-14.846, 8.572, 0.0], [0.0, 0.0, 17.0]], "empty": ["W 3.27 -1.89 -0.04", "W 1.53 0.88 -0.10", "Se 3.18 0.00 1.62", "Se 3.28 0.02 -1.70", "W -1.53 0.88 -0.10", "Se 0.00 0.00 -1.87", "Se -1.59 2.75 1.62", "Se -1.66 2.83 -1.70", "W 0.00 3.77 -0.04", "Se 1.59 2.75 1.62", "Se 1.66 2.83 -1.70", "W -1.63 -4.74 0.00", "W -3.27 -1.89 -0.04", "Se -1.59 -2.75 1.62", "Se -1.62 -2.85 -1.70", "W 1.63 -4.74 0.00", "W 0.00 -1.77 -0.10", "Se 1.59 -2.75 1.62", "Se 1.62 -2.85 -1.70", "Se -4.90 -2.83 1.66", "Se -4.95 -2.86 -1.66", "W -4.92 0.96 0.00", "Se -3.18 0.00 1.62", "Se -3.28 0.02 -1.70"], "landing_from_above": ["Ti -0.01 0.00 1.71", "W 3.30 -1.90 -0.05", "W 1.59 0.92 -0.14", "Se 3.18 -0.01 1.62", "Se 3.33 -0.02 -1.73", "W -1.59 0.92 -0.14", "Se 0.00 0.00 -1.88", "Se -1.58 2.76 1.62", "Se -1.65 2.90 -1.73", "W 0.00 3.81 -0.05", "Se 1.58 2.76 1.62", "Se 1.65 2.90 -1.73", "W -1.64 -4.73 0.00", "W -3.30 -1.90 -0.05", "Se -1.60 -2.75 1.62", "Se -1.69 -2.87 -1.73", "W 1.64 -4.73 0.00", "W 0.00 -1.84 -0.14", "Se 1.60 -2.75 1.62", "Se 1.69 -2.87 -1.73", "Se -4.92 -2.84 1.67", "Se -4.98 -2.87 -1.66", "W -4.92 0.95 0.00", "Se -3.18 -0.01 1.62", "Se -3.33 -0.02 -1.73"], "landing_from_below": ["Ti 0.00 -2.03 -3.25", "W 3.35 -1.85 -0.05", "W 1.64 0.78 -0.15", "Se 3.22 0.00 1.64", "Se 3.37 0.02 -1.76", "W -1.65 0.78 -0.15", "Se 0.00 0.12 -1.97", "Se -1.61 2.68 1.57", "Se -1.68 2.84 -1.69", "W 0.00 3.75 -0.04", "Se 1.61 2.69 1.57", "Se 1.68 2.84 -1.69", "W -1.63 -4.75 -0.01", "W -3.35 -1.84 -0.05", "Se -1.59 -2.69 1.57", "Se -1.70 -2.86 -1.70", "W 1.64 -4.75 -0.01", "W 0.01 -1.60 -0.10", "Se 1.59 -2.69 1.57", "Se 1.70 -2.86 -1.69", "Se -4.92 -2.83 1.67", "Se -5.00 -2.87 -1.67", "W -4.95 0.95 0.00", "Se -3.22 0.00 1.64", "Se -3.38 0.02 -1.76"], "top_of_the_path": ["Ti -1.20 -1.54 0.41", "W 3.48 -2.13 -0.13", "W 1.58 1.45 -0.39", "Se 2.93 -0.03 1.34", "Se 3.28 -0.04 -1.84", "W -1.29 1.17 -0.10", "Se 0.04 0.35 -2.14", "Se -1.49 2.91 1.65", "Se -1.69 2.97 -1.78", "W 0.00 3.95 -0.14", "Se 1.60 2.95 1.55", "Se 1.69 3.25 -2.01", "W -1.74 -4.87 0.14", "W -3.60 -2.17 0.22", "Se -1.95 -3.12 2.05", "Se -1.69 -2.95 -1.48", "W 1.65 -4.83 -0.05", "W 1.18 -1.01 -0.46", "Se 1.40 -2.75 1.40", "Se 1.78 -2.98 -1.89", "Se -5.19 -3.00 1.92", "Se -5.06 -2.97 -1.61", "W -4.84 0.88 0.12", "Se -2.97 -0.04 1.69", "Se -3.10 -0.17 -1.41"]}, "run_times": ["relaxation with r²SCAN+rVV10 in our DFT code (3 atoms): 8 s on 8 vCPUs (AMD EPYC).", "starting structures, relaxed by the learned potential PET-MAD-S 1.6 (80 atoms): 46 s on 4 vCPUs (AMD EPYC).", "r²SCAN+rVV10 relaxations in our DFT code, with searches for lower electronic states, 25 runs (80 to 81 atoms): 137 to 1,622 s each on 16 vCPUs (AMD EPYC, Intel Xeon).", "a search for resting places and paths, by the learned potential PET-MAD-S 1.6 (81 atoms): 1,239 s on 8 vCPUs (Intel Xeon).", "r²SCAN+rVV10 climbing elastic band in our DFT code, with a search for lower electronic states at its top, 9 runs (81 atoms): 515 to 3,233 s each on 16 vCPUs (AMD EPYC).", "single points in our DFT code, with searches for lower electronic states, by r²SCAN+rVV10, rev-vdW-DF2, RPBE, 5 runs (1 to 81 atoms): 459 to 1,932 s each on 16 vCPUs (AMD EPYC).", "HSE06+rVV10 single point in our DFT code, started from r²SCAN+rVV10's, with searches for lower electronic states, 3 runs (81 atoms): 44 to 85 s each on one H200.", "single points in our DFT code, with searches for lower electronic states, by r²SCAN+rVV10 (80 atoms): 620 s on 16 vCPUs (AMD EPYC).", "HSE06+rVV10 single point in our DFT code, started from r²SCAN+rVV10's, with searches for lower electronic states, 2 runs (1 to 80 atoms): 15 to 42 s each on one H100.", "r²SCAN+rVV10 single points of the free atom in our DFT code, from 2 starts of its spin, with searches for lower electronic states (1 atoms): 104 s on 8 vCPUs (AMD EPYC).", "rev-vdW-DF2 single points of the free atom in our DFT code, from 2 starts of its spin, with searches for lower electronic states (1 atoms): 72 s on 8 vCPUs (AMD EPYC).", "RPBE single points of the free atom in our DFT code, from 2 starts of its spin, with searches for lower electronic states (1 atoms): 42 s on 8 vCPUs (AMD EPYC).", "HSE06+rVV10 single points of the free atom in our DFT code, from 2 starts of its spin, with searches for lower electronic states (1 atoms): 213 s on 8 vCPUs (AMD EPYC).", "r²SCAN+rVV10 relaxation of the solid metal in our DFT code (2 atoms): 10 s on 8 vCPUs (AMD EPYC)."]}